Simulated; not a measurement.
{"formula": "Cu2AgZn", "space_group": "Pmmn", "property": "Bader charges", "method": {"name": "r²SCAN, with Bader's analysis of the density", "program": "our DFT code", "known_error": "In our tests on over 100 crystals, our DFT code's and VASP's mean charges of an element differed by 0.01 e in the median, and by about 0.3 e at most, in perchlorates, where our DFT code's match a calculation with all the electrons."}, "notes": ["A Bader charge is not an oxidation state: in a salt it's usually smaller, and in an alloy it also counts how the atoms share the space.", "Our own script averages the atoms' charges, and gives any maximum of the density on a bond between two like atoms of a non-metal or metalloid to those atoms.", "Electrons between the atoms, as in an electride, count as an atom's unless the density has a maximum there."], "values": {"mean_charges_e": {"Cu": -0.01, "Ag": -0.26, "Zn": 0.28}, "mean_basin_volumes_Å3": {"Cu": 12.5, "Ag": 16.5, "Zn": 12.3}}, "structure": {"origin_choice": 2, "cell": {"a": 4.306, "b": 5.304, "c": 4.705}, "sites": [["Cu", "4e", 0.25, 0.0014, 0.1538], ["Ag", "2a", 0.25, 0.25, 0.6533], ["Zn", "2b", 0.25, 0.75, 0.6895]], "relaxed_in": "r²SCAN", "starting_structure": "a calculated one from the Open Quantum Materials Database"}, "ground_state": {"method": "r²SCAN", "program": "our DFT code", "energy_above_hull_meV_per_atom": 74, "magnetic_order": "none"}, "run_times": {"this_property": ["Our DFT code, r²SCAN single point with Bader charges (8 atoms, 864 k-points): 55 s on 4 vCPUs (Intel Xeon)."]}}